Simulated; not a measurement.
{"formula": "CaFe2Sb2(PO4)6", "space_group": "R-3", "property": "band gap and magnetic moments under pressure", "method": {"name": "r²SCAN+U (U = 2.5 eV on Fe), from cells of slightly less and more volume with the shape and atoms relaxed, at 0 K", "program": "dft", "known_error": "In our tests of r²SCAN on nine mostly stiff crystals without moments, the gap's dE/d ln V was on average 1.0 eV from the measured one and its dE/dP 7 meV per GPa, though a soft crystal's error per GPa can be many times that, and those tests say nothing of a magnet's slopes."}, "notes": ["The slopes leave out spin–orbit coupling, which can change them.", "The remaining notes are on the crystal's structure and ground state.", "In our tests on oxides, the gap in r²SCAN with a U missed measured ones by 0.5 eV on average, and was about as often too wide as too narrow.", "r²SCAN+U can choose the wrong magnetic order, or give one to a crystal that really has none."], "caution": "Some of these results are doubtful; see the notes after them.", "structure": {"cell": {"a": 8.283, "c": 22.412}, "sites": [["Ca", "3a", 0, 0, 0], ["Fe", "6c", 0, 0, 0.147], ["Sb", "6c", 0, 0, 0.351], ["P", "18f", 0.0028, 0.2924, 0.7498], ["O", "18f", 0.0087, 0.8055, 0.1928], ["O", "18f", 0.0337, 0.1985, 0.0843], ["O", "18f", 0.0828, 0.2255, 0.6978], ["O", "18f", 0.0873, 0.2219, 0.4008]], "relaxed_in": "r²SCAN+U (U = 2.5 eV on Fe)", "starting_structure": "a calculated one from the Materials Project"}, "values": {"gap_slope_with_pressure_meV_per_GPa": null, "gap_slope_with_log_volume_eV": null, "least_direct_gap_slope_with_log_volume_eV": null, "log_moment_slope_with_log_volume": 0.0, "hydrostatic_bulk_modulus_GPa": 70.5}, "ground_state": {"method": "r²SCAN+U", "program": "dft", "energy_above_hull_meV_per_atom": 0, "band_gap_eV": 3.26, "band_gap_with_spin_orbit_eV": 3.24, "magnetic_order": "antiferromagnetic"}, "notes_on_the_results": {"notes": ["With 2% less and more volume (steps of 0.02 in ln V), and the shape and atoms relaxed, in the same magnetic order, the pressure changes by +1.44 and −1.38 GPa, which is a bulk modulus of 70.5 GPa. Each 1% of volume changes a by 0.45% and c by 0.09%.", "The r²SCAN+U gap changes by +26 meV when squeezed and by −35 meV when stretched. Those make no single slope. The squeezed side alone gives a dE/d ln V of −1.30 eV and the stretched side −1.75, and neither counts as a result.", "The least direct gap changes by +35 meV when squeezed and by −45 meV when stretched. Those make no single slope. The squeezed side alone gives a dE/d ln V of −1.73 eV and the stretched side −2.24, and neither counts as a result.", "The integral of the spin density's size, which is 0.29 μB per atom, changes by −0.01% when squeezed and by +0.01% when stretched, so d ln m/d ln V is 0.00."]}, "run_times": {"this_property": ["r²SCAN+U relaxation in a fixed cell, 5 runs (35 atoms, 98 k-points, spin-polarised): from 52 s (2 steps) to 2.0 min (6 steps) on 16 vCPUs, summing to 6.1 min.", "r²SCAN+U single point with band energies, 3 runs (35 atoms, 98 k-points, spin-polarised): from 35 s to 78 s (both of those: bands at 33 k-points) on 16 vCPUs, summing to 2.6 min.", "Together these used 2.3 vCPU-hours."]}}